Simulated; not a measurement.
{"material": "amorphous SiO₂/largely crystalline HfO₂ with an oxide layer of 75% Pb and 25% Ce", "family": "dipole layers between amorphous silica and largely crystalline hafnia", "design": {"dopant": "Pb", "codopant": "Ce", "share": 25}, "added_cations_1e14_per_cm2": {"Ce": 1.81, "Pb": 5.44}, "method": "Learned potentials made this structure. NEP89 quenched the two films, and PET-MAD relaxed them, and then, with every mass set to 25 u, melted the middle of the stack at 5000 K, held it at 3200 K for 4.5 ps, cooled it to 1400 K in 9 ps and then to 100 K, and relaxed it. r²SCAN at 500 eV (PAW, Γ point, dipole correction) then relaxed it for up to 12 steps, towards 0.12 eV/Å. Atoms tagged 0 stayed where the potentials put them, and those tagged 2 moved as one body. The undoped stacks' and crystalline oxides' values were calculated beforehand in the DFT code, with the same PAW files. A threshold shift is the vacuum step of a blank, which is the same stack with a layer of HfO₂, less this stack's.", "check_against_measurements": "This method missed its check: for six elements, differences between mean shifts were 0.32 V off, where 0.25 was allowed and predicting no change gives 0.44. That supports a large change's direction, and not its size. The other quantities are unchecked. No measured shift was compared for Ce. No measured shift was compared for Pb.", "limits": "There is no silicon channel, gate metal or fixed charge, and the layer was put at the interface by hand. The potentials have no explicit long-range electrostatics. PET-MAD's energies favour large dipoles more than r²SCAN's do, so it probably exaggerates differences between layers. The slab's free faces can set its gap. The melt's height is fixed by an assumed volume for each oxide, which the added thickness mostly repeats.", "note": "This is one small glass. Its step scatters from glass to glass by 0.6 to 1.2 V, depending on the layer, so only the mean of many is a prediction. A state's shares are as the DFT code divides it among the atoms, and another division would give other shares.", "zero_of_the_shifts": "The blank only adds HfO₂ to HfO₂, which should shift nothing, yet its vacuum step lies 0.26 ± 0.05 V from that of the stack with no layer, for an unknown cause. So the zero of these shifts is unsure by about that much, and those from the blank were mostly more negative than the measured ones.", "threshold_shift_of_all_cells_V": {"mean": -0.707, "standard_error": 0.065, "cells": 122, "mean_from_the_stack_with_no_layer": -0.448}, "r2SCAN": {"vacuum_step_hafnia_less_silica_eV": -0.145, "slab_gap_eV": 1.017, "highest_filled_state_shares": {"O": 0.96, "Si": 0.0, "Hf": 0.04, "Ce": 0.0, "Pb": 0.0}, "lowest_empty_state_shares": {"O": 0.03, "Si": 0.0, "Hf": 0.0, "Ce": 0.96, "Pb": 0.0}, "threshold_shift_V": -1.131, "largest_force_left_eV_per_angstrom": 0.087, "dopants": {"Ce": {"effective_coordination_number": 5.28, "oxygen_bond_angstrom": 2.273, "share_of_its_oxygens_on_Si": 0.67, "share_of_its_oxygens_on_Hf": 0.5}, "Pb": {"effective_coordination_number": 3.29, "oxygen_bond_angstrom": 2.338, "share_of_its_oxygens_on_Si": 0.5, "share_of_its_oxygens_on_Hf": 0.56}}, "Si_O_Si_bridges": 39, "oxygens_on_one_Si": 18, "O_O_bonds": 0}, "structure_from_the_learned_potentials": {"cell_angstrom": [10.5, 10.5, 30.0], "elements": "O O O O O O Si O Si Si Si O O O O O Si Si Si O O O O O O Si Si Si O O O Si O O O O Si O O O O Si O O O O Si Si O O Si Si O O Si O O O O O Si Si Si Si O O O Si O O O Si O O Hf O O Hf Hf Hf O O O Hf O O O O Hf O O O Hf O O Hf O O O O Hf O Hf O O Hf O O O O O O Hf Hf Hf O Hf Hf O O O Hf Hf O Hf O O O Hf O Hf O O O O O O O O Hf Hf O O Hf Ce O O O Ce O O O Pb O Pb Pb O Pb Pb O Pb O", "tags": "010001100100101110101101100111011110100001101111011100001100000110101010222211121121122122122121222111221222211122111111122211121211212121222211111111111111111111", "positions_angstrom": [[2.609, 7.785, 8.413], [5.28, 4.812, 12.681], [5.663, 5.964, 8.63], [4.306, 8.141, 6.465], [8.296, 1.01, 6.301], [1.651, 5.27, 15.862], [4.911, 7.554, 14.876], [8.242, 5.737, 7.625], [5.286, 4.387, 8.564], [4.153, 10.476, 14.455], [10.488, 8.053, 6.579], [6.395, 3.799, 7.554], [1.512, 5.453, 12.688], [2.153, 3.563, 5.845], [5.325, 4.158, 10.188], [1.177, 9.637, 9.777], [1.826, 5.673, 11.142], [8.825, 5.439, 6.138], [1.252, 8.065, 9.265], [3.838, 4.085, 7.902], [4.65, 0.863, 10.436], [9.467, 1.135, 14.746], [0.274, 1.742, 6.134], [5.056, 4.427, 18.508], [7.905, 8.518, 11.968], [6.728, 1.001, 6.632], [0.624, 3.317, 6.379], [7.967, 10.114, 11.501], [7.875, 6.867, 9.882], [6.177, 6.625, 14.43], [6.477, 1.127, 8.259], [5.728, 0.269, 9.409], [4.859, 9.006, 14.1], [6.929, 10.068, 10.244], [5.723, 6.887, 11.234], [6.797, 8.0, 7.649], [0.407, 3.324, 9.506], [1.538, 8.068, 6.061], [9.853, 0.628, 8.329], [2.889, 5.972, 6.389], [6.051, 10.086, 6.208], [10.498, 2.372, 14.617], [0.91, 1.781, 9.982], [4.785, 4.361, 5.485], [1.595, 2.081, 14.972], [1.384, 4.334, 10.335], [5.186, 3.286, 17.303], [0.072, 0.384, 9.754], [9.567, 6.902, 5.841], [9.381, 3.443, 9.929], [7.353, 7.099, 11.402], [6.588, 5.297, 13.572], [9.976, 4.324, 5.809], [4.895, 9.647, 8.529], [7.15, 6.618, 8.442], [6.222, 2.207, 5.648], [3.187, 0.332, 13.175], [9.461, 0.022, 10.879], [7.487, 4.775, 5.376], [0.604, 3.731, 7.933], [3.409, 4.463, 6.368], [5.507, 8.925, 7.211], [6.265, 3.812, 5.934], [4.947, 5.421, 11.215], [7.616, 0.685, 12.632], [0.049, 7.833, 8.23], [3.55, 6.716, 14.688], [2.859, 7.511, 6.829], [7.172, 4.0, 14.297], [9.984, 9.557, 6.23], [7.723, 5.888, 12.466], [9.77, 0.587, 6.722], [8.838, 3.652, 22.61], [1.845, 8.903, 22.617], [7.088, 10.317, 23.096], [3.588, 1.257, 24.624], [0.313, 1.078, 17.269], [1.848, 4.067, 20.327], [10.39, 0.646, 19.271], [5.34, 2.404, 24.198], [2.293, 7.706, 17.206], [4.181, 2.028, 17.597], [3.593, 8.948, 24.576], [2.239, 1.555, 16.871], [1.81, 3.337, 17.707], [1.841, 6.181, 22.808], [7.091, 6.508, 24.62], [0.463, 9.267, 18.516], [7.09, 5.067, 23.094], [1.84, 3.653, 22.613], [1.182, 7.062, 10.533], [5.343, 3.65, 22.611], [3.589, 10.316, 23.099], [1.664, 5.566, 18.845], [8.84, 8.901, 22.614], [5.234, 3.864, 20.491], [0.091, 6.507, 24.622], [5.338, 0.93, 22.81], [7.09, 1.258, 24.62], [4.988, 7.814, 16.488], [0.602, 7.33, 18.493], [3.622, 5.043, 20.976], [8.839, 2.404, 24.195], [3.591, 3.699, 24.57], [4.155, 7.872, 19.221], [1.842, 7.652, 24.2], [1.84, 0.931, 22.809], [0.089, 1.259, 24.622], [3.592, 6.506, 24.62], [0.515, 2.448, 20.112], [6.977, 7.595, 20.281], [9.511, 7.195, 19.737], [0.09, 10.318, 23.098], [3.59, 5.067, 23.094], [8.664, 8.844, 20.524], [3.428, 5.821, 10.925], [4.048, 1.045, 19.591], [9.112, 3.546, 20.434], [7.188, 4.537, 20.733], [3.382, 2.685, 20.376], [9.899, 3.535, 15.585], [5.341, 7.653, 24.196], [1.84, 2.404, 24.198], [0.089, 8.949, 24.573], [5.4, 8.795, 20.499], [10.29, 10.121, 20.969], [5.856, 2.042, 19.783], [8.84, 0.928, 22.808], [3.758, 8.991, 17.643], [5.338, 8.901, 22.611], [7.104, 0.905, 18.483], [5.437, 10.104, 18.704], [5.341, 6.179, 22.805], [5.263, 1.139, 14.61], [7.088, 8.95, 24.57], [8.57, 9.957, 18.756], [7.09, 3.701, 24.572], [9.285, 4.353, 18.619], [0.087, 3.7, 24.569], [0.09, 5.068, 23.095], [8.841, 7.653, 24.199], [8.841, 6.18, 22.808], [10.066, 6.475, 17.073], [0.185, 4.489, 17.133], [7.254, 1.8, 14.918], [2.664, 0.171, 18.397], [7.54, 0.367, 16.528], [8.623, 1.802, 19.506], [3.369, 5.692, 17.022], [3.337, 10.342, 15.873], [7.023, 10.093, 20.958], [3.863, 10.186, 20.98], [7.725, 6.152, 18.605], [6.671, 2.646, 17.176], [3.676, 9.625, 11.347], [2.429, 2.742, 12.84], [0.095, 4.831, 21.024], [9.598, 9.82, 16.353], [1.332, 6.888, 14.37], [4.577, 4.13, 16.066], [8.592, 3.06, 11.906], [0.125, 2.769, 13.024]]}, "structure_after_r2SCAN": {"cell_angstrom": [10.5, 10.5, 30.0], "elements": "O O O O O O Si O Si Si Si O O O O O Si Si Si O O O O O O Si Si Si O O O Si O O O O Si O O O O Si O O O O Si Si O O Si Si O O Si O O O O O Si Si Si Si O O O Si O O O Si O O Hf O O Hf Hf Hf O O O Hf O O O O Hf O O O Hf O O Hf O O O O Hf O Hf O O Hf O O O O O O Hf Hf Hf O Hf Hf O O O Hf Hf O Hf O O O Hf O Hf O O O O O O O O Hf Hf O O Hf Ce O O O Ce O O O Pb O Pb Pb O Pb Pb O Pb O", "tags": "010001100100101110101101100111011110100001101111011100001100000110101010222211121121122122122121222111221222211122111111122211121211212121222211111111111111111111", "positions_angstrom": [[2.609, 7.785, 8.413], [5.216, 4.789, 12.66], [5.663, 5.964, 8.63], [4.306, 8.141, 6.465], [8.296, 1.01, 6.301], [1.536, 5.106, 15.698], [4.808, 7.475, 14.786], [8.242, 5.737, 7.625], [5.286, 4.387, 8.564], [4.034, 10.386, 14.353], [10.488, 8.053, 6.579], [6.395, 3.799, 7.554], [1.457, 5.407, 12.645], [2.153, 3.563, 5.845], [5.321, 4.151, 10.18], [1.17, 9.643, 9.766], [1.799, 5.662, 11.114], [8.825, 5.439, 6.138], [1.251, 8.07, 9.263], [3.838, 4.085, 7.902], [4.696, 0.854, 10.446], [9.343, 1.001, 14.572], [0.274, 1.742, 6.134], [4.875, 4.288, 18.322], [7.882, 8.482, 11.974], [6.728, 1.001, 6.632], [0.624, 3.317, 6.379], [7.94, 10.07, 11.471], [7.863, 6.848, 9.887], [6.121, 6.579, 14.397], [6.477, 1.127, 8.259], [5.743, 0.25, 9.406], [4.739, 8.914, 13.981], [6.952, 9.998, 10.179], [5.69, 6.876, 11.217], [6.797, 8.0, 7.649], [0.375, 3.327, 9.501], [1.538, 8.068, 6.061], [9.853, 0.628, 8.329], [2.889, 5.972, 6.389], [6.051, 10.086, 6.208], [10.345, 2.261, 14.481], [0.864, 1.788, 9.997], [4.785, 4.361, 5.485], [1.439, 1.964, 14.824], [1.376, 4.331, 10.297], [5.014, 3.138, 17.128], [0.054, 0.381, 9.762], [9.567, 6.902, 5.841], [9.347, 3.481, 9.884], [7.317, 7.069, 11.401], [6.53, 5.242, 13.549], [9.976, 4.324, 5.809], [4.895, 9.647, 8.529], [7.15, 6.618, 8.442], [6.222, 2.207, 5.648], [3.109, 0.279, 13.069], [9.442, -0.005, 10.878], [7.487, 4.775, 5.376], [0.604, 3.731, 7.933], [3.409, 4.463, 6.368], [5.507, 8.925, 7.211], [6.265, 3.812, 5.934], [4.912, 5.41, 11.2], [7.506, 0.648, 12.559], [0.049, 7.833, 8.23], [3.477, 6.6, 14.565], [2.859, 7.511, 6.829], [7.114, 3.935, 14.244], [9.984, 9.557, 6.23], [7.667, 5.834, 12.437], [9.77, 0.587, 6.722], [8.652, 3.54, 22.422], [1.659, 8.792, 22.429], [6.903, 10.205, 22.908], [3.403, 1.146, 24.437], [0.135, 0.929, 17.092], [1.674, 3.926, 20.177], [10.217, 0.512, 19.101], [5.154, 2.292, 24.01], [2.142, 7.538, 17.02], [4.003, 1.895, 17.436], [3.408, 8.837, 24.388], [2.052, 1.417, 16.724], [1.645, 3.188, 17.571], [1.656, 6.07, 22.62], [6.905, 6.396, 24.432], [0.307, 9.125, 18.289], [6.904, 4.955, 22.906], [1.655, 3.542, 22.425], [1.17, 7.065, 10.524], [5.157, 3.538, 22.424], [3.404, 10.204, 22.911], [1.498, 5.412, 18.653], [8.654, 8.789, 22.426], [5.057, 3.738, 20.318], [-0.094, 6.396, 24.434], [5.153, 0.818, 22.622], [6.905, 1.147, 24.432], [4.848, 7.755, 16.387], [0.451, 7.196, 18.367], [3.444, 4.926, 20.778], [8.653, 2.293, 24.008], [3.406, 3.587, 24.382], [3.936, 7.736, 19.069], [1.657, 7.541, 24.012], [1.655, 0.819, 22.621], [-0.096, 1.147, 24.435], [3.406, 6.394, 24.433], [0.332, 2.312, 19.94], [6.784, 7.466, 20.12], [9.326, 7.072, 19.552], [-0.096, 10.206, 22.91], [3.405, 4.955, 22.906], [8.471, 8.707, 20.357], [3.399, 5.808, 10.894], [3.871, 0.931, 19.434], [8.943, 3.415, 20.261], [7.013, 4.423, 20.526], [3.213, 2.553, 20.244], [9.735, 3.383, 15.482], [5.155, 7.542, 24.008], [1.655, 2.292, 24.01], [-0.096, 8.838, 24.386], [5.207, 8.665, 20.329], [10.113, 9.976, 20.775], [5.678, 1.921, 19.616], [8.654, 0.816, 22.62], [3.556, 8.881, 17.517], [5.153, 8.79, 22.423], [6.932, 0.744, 18.363], [5.234, 9.966, 18.529], [5.155, 6.067, 22.618], [5.161, 1.021, 14.557], [6.902, 8.838, 24.382], [8.414, 9.804, 18.583], [6.905, 3.589, 24.384], [9.116, 4.234, 18.45], [-0.098, 3.589, 24.381], [-0.096, 4.957, 22.907], [8.655, 7.542, 24.011], [8.655, 6.068, 22.62], [9.968, 6.364, 16.908], [0.044, 4.372, 17.006], [7.166, 1.681, 14.835], [2.462, 0.057, 18.263], [7.412, 0.236, 16.4], [8.458, 1.675, 19.317], [3.238, 5.56, 16.872], [3.167, 10.22, 15.733], [6.836, 9.988, 20.734], [3.685, 10.062, 20.803], [7.531, 6.007, 18.462], [6.497, 2.493, 17.03], [3.67, 9.594, 11.294], [2.294, 2.808, 12.792], [-0.084, 4.708, 20.832], [9.443, 9.618, 16.222], [1.238, 6.842, 14.347], [4.417, 3.985, 15.883], [8.441, 3.044, 11.798], [-0.03, 2.751, 12.917]]}, "run_times": ["melt and quench of 2 cells with the learned potential PET-MAD, 64 runs (162 atoms): 2,190 to 7,304 s each on 4 vCPUs (AMD EPYC, Intel Xeon).", "r²SCAN relaxation, 128 runs (162 atoms): 320 to 14,587 s each on 16 vCPUs (AMD EPYC, Intel Xeon).", "HSE06 single point, 3 runs (162 atoms): 591 to 923 s each on 16 vCPUs (AMD EPYC)."]}